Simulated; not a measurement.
{"formula": "Ni4Cu3Sn", "space_group": "Pmma", "property": "Bader charges", "method": {"name": "r²SCAN, with Bader's analysis of the density", "program": "our DFT code", "known_error": "In our tests on over 100 crystals, our DFT code's and VASP's mean charges of an element differed by 0.01 e in the median, and by about 0.3 e at most, in perchlorates, where our DFT code's match a calculation with all the electrons."}, "notes": ["Sites are numbered by element in the order of the structure's list, and are given only where an element's atoms differ by 0.05 e or more.", "A Bader charge is not an oxidation state: in a salt it's usually smaller, and in an alloy it also counts how the atoms share the space.", "Our own script averages the atoms' charges, and gives any maximum of the density on a bond between two like atoms of a non-metal or metalloid to those atoms.", "Electrons between the atoms, as in an electride, count as an atom's unless the density has a maximum there.", "The values leave out spin–orbit coupling."], "values": {"mean_charges_e": {"Ni": -0.13, "Cu": 0.01, "Sn": 0.5}, "charges_of_unlike_sites_e": {"Cu1": -0.02, "Cu2": 0.03, "Cu3": 0.02}, "mean_basin_volumes_Å3": {"Ni": 11.6, "Cu": 11.3, "Sn": 15.1}}, "structure": {"cell": {"a": 8.298, "b": 5.334, "c": 4.303}, "sites": [["Ni", "4g", 0, 0.2364, 0], ["Ni", "4k", 0.25, 0.2363, 0.368], ["Cu", "2c", 0, 0, 0.5], ["Cu", "2e", 0.25, 0, 0.87], ["Cu", "2f", 0.25, 0.5, 0.8987], ["Sn", "2d", 0, 0.5, 0.5]], "relaxed_in": "r²SCAN", "starting_structure": "a calculated one from the Alexandria database"}, "ground_state": {"method": "r²SCAN", "program": "our DFT code", "energy_above_hull_meV_per_atom": 58, "magnetic_order": "none"}, "run_times": {"this_property": ["Our DFT code, r²SCAN single point with Bader charges (16 atoms, 480 k-points): 25 s on 16 vCPUs (Intel Xeon)."]}}